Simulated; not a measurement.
{"formula": "Fe2Al3Si", "space_group": "Fd-3m", "property": "vacancy", "of": {"defect": "Fe vacancy", "charge": 0}, "method": {"name": "r²SCAN supercell, relaxed in a fixed cell", "program": "dft", "known_error": "In 25 pure metals the vacancy's energy was 0.3 eV from the measured one on average and up to 1.1 eV off; no alloy or metallic compound was checked, and of magnetic compounds only two oxides, whose O vacancies were 0.3 and 0.9 eV too high."}, "notes": ["It is in an antiferromagnetic supercell of 96 atoms that repeats every 10.7 Å.", "In the compound the chemical potential of Fe is at most its element's, and wherever it is lower, the vacancy costs less by as much.", "The remaining notes are on the crystal's structure and ground state.", "r²SCAN puts the magnetic metals Cr, Fe and Co too low in energy beside many of their compounds, so one that has been made can seem unstable, most of all where that element is among its competing phases.", "r²SCAN can give a metal moments that are too large, or that the real one lacks, and can choose the wrong order."], "values": {"formation_energy_with_its_atom_put_in_its_element_eV": 0.92, "the_same_with_no_atom_moved_eV": 1.2, "element_as": "ferromagnetic bcc Fe (space group Im-3m)", "change_of_net_moment_muB": 2.7}, "structure": {"origin_choice": 2, "cell": {"a": 10.727}, "sites": [["Fe", "32e", 0.2148, 0.2148, 0.2148], ["Al", "48f", 0.4232, 0.125, 0.125], ["Si", "16c", 0, 0, 0]], "relaxed_in": "r²SCAN", "starting_structure": "a calculated one from the Materials Project"}, "ground_state": {"method": "r²SCAN", "program": "dft", "energy_above_hull_meV_per_atom": 8, "magnetic_order": "antiferromagnetic"}, "notes_on_the_results": {"notes": ["Relaxing moves the nearest atoms: 3 Si by 0.02 Å outwards on average; 6 Al by 0.01 Å outwards on average; 3 Fe by 0.03 Å outwards on average.", "A learned potential (PET-OMat) gave DFT its first guess, and found no other low minimum by pushing the atoms around this vacancy."]}, "run_times": {"this_property": ["The learned potential PET-OMat, relaxations of a supercell with a vacancy (95 atoms, 1 defect position): 43 s on 16 vCPUs (AMD EPYC).", "r²SCAN relaxation in a fixed cell, 2 runs (3×3×3 k-mesh, spin-polarised): 2.3 min (95 atoms, 4 steps) and 2.9 min (96 atoms, 5 steps) on 16 vCPUs (AMD EPYC).", "r²SCAN single point, 3 runs (spin-polarised): from 32 s (24 atoms, 8×8×8 k-mesh) to 6.7 min (95 atoms, 128 k-points) on 16 vCPUs (AMD EPYC), summing to 9.3 min.", "r²SCAN single point (24 atoms, 108 k-points, spin-polarised): 21 s on 4 vCPUs (AMD EPYC).", "Together these used 4.1 vCPU-hours.", "Its runs, timed or not, include those on the perfect crystal, but not any shared ones behind its element's energy."]}}